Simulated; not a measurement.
{"formula": "C6H18N2O6P2", "space_group": "P2_1/c", "property": "relaxed structure and formation energy", "method": {"name": "r²SCAN+rVV10", "program": "dft", "known_error": "On molecular and organic crystals with hydrogen in our tests, none with a Hubbard U, it put 14 formation energies 0.1 eV per atom below their measured enthalpies, and made volumes 5% too small, on average. Its competing phases and elements may have used any of our builds. Put on one zero, their energies agreed within 0.13 meV per atom in nine of ten, but about one magnetic run in fifty ended in another state."}, "notes": ["The hull is built from a list of measured and predicted phases of these elements, in the same method. Most of those were relaxed by a learned potential and then loosely by DFT, which in a few left the potential's cell as it was.", "The formation energy leaves out zero-point energy, which matters with so much hydrogen, and in our tests those of compounds rich in N–H bonds lay 0.06 to 0.19 eV per atom below their measured enthalpies.", "The cohesive energy is relative to free atoms, and not to free molecules.", "An organic compound can lie far above the hull and still keep, since its bonds change only over high barriers.", "The groups are judged by their atoms' distances, and leave out bonds to metals.", "A label such as C1 counts that element's sites, in the structure's order.", "The formation energy is relative to graphite, H₂ molecules, black P (measured enthalpies usually start from red P or else from white P, which lies higher), O₂ molecules and N₂ molecules.", "In a crystal of molecules, the gap in r²SCAN+rVV10 was typically 35 to 45% narrower than by G₀W₀ in our tests."], "values": {"formation_energy_eV_per_atom": -0.675, "energy_above_hull_meV_per_atom": 126, "cohesive_energy_eV_per_atom": 4.27, "band_gap_eV": 6.24, "gap_is_direct": false, "least_direct_gap_eV": 6.26, "density_g_per_cm3": 1.67, "volume_Å3_per_atom": 8.09, "magnetic_order": "none", "covalent_groups_of_non_metals_per_formula_unit": {"C6H18N2O6P2": 1}, "dimensions_of_bonding": 0, "is_polar": false, "nearest_neighbours_Å": {"H–O": 1.04, "H–N": 1.06, "C–H": 1.09, "P–O": 1.51}, "neighbours": {"C1": "2 H at 1.09 Å (109° apart), 1 N at 1.49 Å and 1 C at 1.51 Å (N–C–C 110°)", "C2": "2 H at 1.09 Å (108° apart), 1 N at 1.50 Å and 1 P at 1.83 Å (N–C–P 116°)", "C3": "3 H at 1.09 Å and 1 N at 1.49 Å", "H1, H3, H4, H5, H6, H7 and H8": "1 C at 1.09 Å", "H2": "1 N at 1.06 Å, facing 1 O at 1.57 Å (N–H···O 170°)", "H9": "1 O at 1.04 Å, facing 1 O at 1.43 Å (O–H···O 176°)", "P": "3 O (2 at 1.51 and 1 at 1.56 Å) and 1 C at 1.83 Å", "O1": "1 P at 1.51 Å", "O2": "1 H at 1.43 Å (bonded to another atom) and 1 P at 1.51 Å", "O3": "1 H at 1.04 Å and 1 P at 1.56 Å", "N": "1 H at 1.06 Å and 3 C (2 at 1.49 and 1 at 1.50 Å)"}, "lowest_mixture_of_other_formulas": [{"formula": "(NH4)4P4O12", "space_group": "Cmce", "share_of_atoms": 0.529, "formation_energy_eV_per_atom": -1.334, "structure_is_from": "the Materials Project"}, {"formula": "CH4", "space_group": "I-43m", "share_of_atoms": 0.368, "formation_energy_eV_per_atom": -0.258, "structure_is_from": "the Materials Project"}, {"formula": "C", "share_of_atoms": 0.103}], "energy_above_that_mixture_meV_per_atom": 126}, "measured": ["Measured at 110 K: a = 6.940 Å, b = 10.456 Å, c = 8.629 Å and β = 114.99° (Mao et al., Journal of the Chemical Society, Dalton Transactions, 2002; COD 7011977). The relaxed volume is 3.1% smaller. In the measured cell, the relaxed fractional coordinates put every atom but H within 0.08 Å of its measured place, and every H within 0.27 Å. A measured place of H is often rough, above all where it was found with X-rays, which hardly see H and put it too near the atom that it is bonded to.", "Measured: volume 9.07 Å³/atom (150 K, diffraction).", "Measured: volume 8.35 Å³/atom (110 K, diffraction)."], "structure": {"cell": {"a": 6.909, "b": 10.386, "c": 8.485, "beta": 115.41}, "sites": [["C", "4e", 0.0694, 0.051, 0.0624], ["C", "4e", 0.1556, 0.5581, 0.2697], ["C", "4e", 0.2258, 0.1224, 0.3659], ["H", "4e", 0.0156, 0.148, 0.0134], ["H", "4e", 0.1085, 0.558, 0.7801], ["H", "4e", 0.1317, 0.5761, 0.1357], ["H", "4e", 0.1906, 0.2222, 0.3252], ["H", "4e", 0.2367, 0.04, 0.0877], ["H", "4e", 0.2215, 0.1081, 0.4914], ["H", "4e", 0.2502, 0.0299, 0.8158], ["H", "4e", 0.382, 0.0957, 0.374], ["H", "4e", 0.4532, 0.7293, 0.7331], ["P", "4e", 0.3123, 0.6919, 0.4058], ["O", "4e", 0.1684, 0.6922, 0.8735], ["O", "4e", 0.418, 0.6435, 0.5914], ["O", "4e", 0.4902, 0.7101, 0.3402], ["N", "4e", 0.0619, 0.0378, 0.2348]], "relaxed_in": "r²SCAN+rVV10", "before_relaxation": {"source": "a measured one from the Crystallography Open Database", "space_group": "P2_1/c", "cell": {"a": 6.94, "b": 10.456, "c": 8.629, "beta": 114.99}, "sites": [["C", "4e", 0.0692, 0.0504, 0.0623], ["C", "4e", 0.1604, 0.559, 0.2751], ["C", "4e", 0.2202, 0.1205, 0.361], ["H", "4e", 0.0216, 0.135, 0.0156], ["H", "4e", 0.0923, 0.5449, 0.7656], ["H", "4e", 0.1451, 0.5708, 0.159], ["H", "4e", 0.1831, 0.2087, 0.3334], ["H", "4e", 0.2154, 0.0402, 0.0786], ["H", "4e", 0.2264, 0.1021, 0.472], ["H", "4e", 0.2441, 0.0178, 0.8194], ["H", "4e", 0.3564, 0.104, 0.3612], ["H", "4e", 0.4422, 0.7391, 0.756], ["P", "4e", 0.3094, 0.6953, 0.4037], ["O", "4e", 0.1622, 0.6922, 0.8689], ["O", "4e", 0.4128, 0.65, 0.5867], ["O", "4e", 0.4865, 0.7144, 0.3405], ["N", "4e", 0.0563, 0.0373, 0.2308]]}}, "notes_on_the_results": {"notes": ["DFT reaches this structure both by itself and after a learned potential has taken the relaxation's first steps. No distortion of lower symmetry was looked for, except any that an order of spins or orbitals brings, so the crystal may be unstable against one.", "The strongest bonds, judged by their lengths, form separate C₆H₁₈P₂O₆N₂ groups, and the shortest contact between those is H–O at 1.43 Å. Between atoms other than H it is O–O at 2.47 Å.", "Another structure of this formula, a measured one (COD 2103560) in space group P2_1/c too, made of separate C₂H₆P₂O₆ and C₄H₁₂N₂ groups, lies 37 meV per atom below the crystal. That structure has a formation energy of −0.713 eV per atom and 8.8 Å³ per atom, and is listed with 68 atoms in its primitive cell. On its own mesh of k-points, that structure's gap is 5.9 eV in r²SCAN+rVV10.", "No moments survive from a start with parallel spins.", "The band gap is indirect, from a point near k = (0, 0.38, 0) to Γ. At their nearest, the two edges' k-points lie 0.23 Å⁻¹ apart. The least direct gap lies at Γ. Here k is in the reciprocal axes of the conventional cell."]}, "run_times": {"relaxation_and_ground_state": ["The learned potential PET-MAD, first guess at the structure, which DFT may not use (68 atoms): 34 s on 4 vCPUs (AMD EPYC).", "r²SCAN+rVV10 single point, 2 runs (68 atoms, 20 k-points, spin-polarised): 10 to 14 s each on 16 vCPUs (AMD EPYC).", "r²SCAN+rVV10 relaxation, 4 runs (68 atoms): from 10 s (12 k-points, 5 steps) to 31 s (20 k-points, 13 steps) on 16 vCPUs (AMD EPYC), summing to 80 s.", "r²SCAN+rVV10 single point with band energies, 3 runs (68 atoms, 20 k-points): from 9 s (bands at 11 k-points) to 21 s (bands at 70 k-points) on 16 vCPUs (AMD EPYC), summing to 39 s.", "Together these used 40 vCPU-minutes."]}}